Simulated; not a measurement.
{"property": "hyperfine couplings of a paramagnetic defect, as ESR and ENDOR would see them", "host": "rock-salt MgO", "formula": "MgO", "defect": "C on a site of O", "symbol": "C_O", "charge": 0, "spin_S": "1", "method": "Every coupling is calculated by DFT, and not measured, in the plane-wave PAW program VASP 6.6.1 (a patched build), with the tensors as in Szász, Hornos, Marsman and Gali (Phys. Rev. B 88, 075202). Each is under its method's name: the screened hybrid HSE06; DD-PBE0, an unscreened hybrid with a share of 1/ε∞ = 0.333 of exact exchange (with ε∞ from r²SCAN in our DFT code); the meta-GGA r²SCAN; or the GGA PBEsol. With less exact exchange a trapped carrier tends to spread further. The cell has 160 sites, on r²SCAN's lattice from our DFT code, with the Γ point alone, a cutoff of 405 eV and the PAW files C, Mg_pv and O. The starting structure and the spin came from an earlier search over sites, shapes and spins, in r²SCAN and HSE06 in our DFT code. HSE06 relaxed it at that spin, aiming at forces under 0.05 eV/Å. Each method was then made self-consistent at that one structure and spin, from HSE06's orbitals. The contact term includes VASP's perturbative term for the core's polarisation at C and O, which VASP finds with a GGA's potential in every method. It leaves out the frozen core's polarisation at Mg. The calculation is scalar-relativistic, with no spin–orbit coupling, and so has no g shift and no orbital term. It has no vibrations either. Nuclear spins, moments and abundances are from EasySpin's table, after Stone (IAEA INDC(NDS)-0658 and 0650).", "lab_check": "For nuclei other than transition-metal guests' own, the method passed its check against 73 measured couplings of 45 centres: HSE06's median error in a coupling's size was 7%, with 65 within 30%. DD-PBE0's was 7%, r²SCAN's 10% and PBEsol's 19%. HSE06's median error in 16 measured quadrupole couplings' sizes was 8%, and 58 of 71 centres had the point group of their source's model. Signs weren't checked, and many of the measured values were read from abstracts or from others' tables. Another 8 measured centres have no finished calculation.", "known_error": "In tests in HSE06 on a few centres, the largest coupling of the atom with the most spin changed by up to 7% in a cell twice as large (5 centres, in SiC, AlN, Si₃N₄ and HfO₂), by up to 3% with a higher cutoff and finer grids (9 centres), and by under 1% when relaxed further (10). In the first two of those tests, weaker couplings changed by up to 11% and 6%. All of those were at the Γ point. For five more centres in smaller cells of InGaZnO₄, In₂O₃ and ZnO, three of them at a mean-value point, the higher cutoff and finer grids changed none by over 4%. In narrower gaps the spin reaches further, and the errors are larger: for Se⁺ in Si, in PBEsol, 512 sites on a mesh changed the nearest Si's coupling by about 20%, and a weaker one by over a factor of two. Each PAW file was tested on a few small radicals or free ions, against all-electron X2C in PySCF in the same functional, with the coupling's operator by our own code. Each isotope below has VASP's error in a for the worst test with s-like spin, and for the worst with pure p or d spin, whose a comes from polarisation alone, where there was such a test. Those errors are percentages of the all-electron HSE06 value, and a positive one lies on the side away from zero. With p or d spin, much of r²SCAN's and PBEsol's difference from HSE06 in a is this error in the core's treatment, so b and the atoms' spins compare the functionals more fairly. The field gradients weren't tested in that way. Quadrupole couplings of B, Zn, Ga, Ge and In may be somewhat off. Searching 47 defects again, with three times the random moves, found a state that was over 0.1 eV lower at 5 of their 154 stable charges (3%), all in oxides.", "definitions": "Couplings are for H = S·A·I, with the state's whole spin S, and include the sign of the isotope's magnetic moment. The isotropic part a is the contact term. The axial part b is half of the dipolar principal value of largest size, so an axial tensor has a + 2b along its axis and a − b across it. At g = 2, 28.0 MHz splits a line by 1 mT. Vzz is the electric field gradient's principal value of largest size, and η is |Vxx − Vyy|/|Vzz|. In the methods other than HSE06, b and Vzz are from the principal values whose axes lie nearest to HSE06's. An atom's spin is the net spin, in electrons, of all the space that is nearer to it than to any other atom, so a vacancy's is shared among its neighbours. The parts by angular momentum are those within its PAW sphere, which misses much of a diffuse orbital and can take in some of a neighbour's. Places are in Å from the defect's middle. They and the axes are in the Cartesian frame of the primitive cell below. A small v is a vacancy.", "structure_in_HSE06": {"in_words": "One C lies on a 6-fold site of O, with 6 Mg at 2.18 Å.", "atoms_as_element_x_y_z_spin": ["C 0.00 0.00 0.00 1.44", "Mg -0.04 -2.18 0.03 0.04", "Mg 0.03 0.03 -2.18 0.04", "Mg 0.03 2.18 -0.03 0.04", "Mg -2.18 -0.03 0.03 0.04", "Mg 2.18 0.03 -0.03 0.04", "Mg -0.03 -0.03 2.18 0.04"]}, "spin_on_all_atoms_by_element": {"HSE06": {"C": 1.44, "Mg": 0.27, "O": 0.29}, "DD-PBE0": {"C": 1.46, "Mg": 0.27, "O": 0.27}, "r²SCAN": {"C": 1.44, "Mg": 0.25, "O": 0.31}, "PBEsol": {"C": 1.36, "Mg": 0.27, "O": 0.37}}, "isotopes": {"¹³C": {"I": "1/2", "γ/2π_MHz/T": 10.708, "natural_abundance_percent": 1.07, "tests_on_radicals": {"with s-like spin": {"all_electron_a_in_HSE06_MHz": 288, "VASP's_error_percent": {"HSE06": 1, "r²SCAN": 9, "PBEsol": 5}}, "with pure p spin": {"all_electron_a_in_HSE06_MHz": 83.2, "VASP's_error_percent": {"HSE06": 5, "r²SCAN": 40, "PBEsol": 19}}, "VASP's_error_in_b_in_HSE06_percent": 3}}, "¹⁷O": {"I": "5/2", "γ/2π_MHz/T": -5.774, "Q_barn": -0.0256, "natural_abundance_percent": 0.038, "tests_on_radicals": {"with s-like spin": {"all_electron_a_in_HSE06_MHz": -275, "VASP's_error_percent": {"HSE06": 3, "r²SCAN": 15, "PBEsol": 6}}, "with pure p spin": {"all_electron_a_in_HSE06_MHz": -58.8, "VASP's_error_percent": {"HSE06": 5, "r²SCAN": 69, "PBEsol": 19}}, "VASP's_error_in_b_in_HSE06_percent": 2}}, "²⁵Mg": {"I": "5/2", "γ/2π_MHz/T": -2.608, "Q_barn": 0.199, "natural_abundance_percent": 10.0, "tests_on_radicals": {"with s-like spin": {"all_electron_a_in_HSE06_MHz": -177, "VASP's_error_percent": {"HSE06": 0, "r²SCAN": -6, "PBEsol": 0}}, "VASP's_error_in_b_in_HSE06_percent": 1}}}, "about_the_shells": "No symmetry was imposed on the runs. The approximate point group has those of the crystal's operations that keep the nearby atoms within 0.07 Å (0.2 Å in a flexible network, if its bonds match), and the main spins and their couplings within 15%, in HSE06 or on a mesh if one was run. Spins and tensors are averaged over it, since the supercell and its k-point often have less symmetry than the defect. Where they split like nuclei by more than that, the group found is too low. A shell is the nuclei of one element that lie about as far from the defect's middle and whose principal values match within about 5% of the largest, by symmetry or by chance. Its values are their mean, and its place, neighbours and axis are those of one of them. Only the defect's own atoms, those with the most spin and the most strongly coupled are given, and none that lies nearly as close to the defect's image in the next cell. The values are for one frozen structure, whose spin can be gathered on fewer atoms than ESR finds. A real centre that hops or tunnels between like distortions shows their average, and one on another of the host's sites may differ.", "approximate_point_group": "D3d", "shells": [{"nucleus": "¹³C", "count": 1, "role": "the defect's own and the one with the most spin in HSE06", "place_Å": "0.00 0.00 0.00", "neighbours": "6 Mg at 2.18 Å", "spin_on_each_atom": {"HSE06": 1.444, "DD-PBE0": 1.462, "r²SCAN": 1.442, "PBEsol": 1.363}, "spin_in_its_sphere_in_HSE06": {"s": 0.029, "p": 0.743}, "isotropic_a_MHz": {"r²SCAN": 61.2}, "core's_part_of_a_in_HSE06_MHz": -76.0, "axial_b_MHz": {"HSE06": -33.7, "DD-PBE0": -33.9, "r²SCAN": -33.9, "PBEsol": -31.2}, "principal_values_in_HSE06_MHz": [-58.2, 42.8, 42.8], "axis_of_b_in_HSE06": "0.58 0.58 -0.58"}, {"nucleus": "¹⁷O", "count": 6, "place_Å": "-2.10 0.00 -2.10", "from_the_nearest_atom_with_the_most_spin_Å": 2.97, "neighbours": "6 Mg at 2.10 to 2.14 Å", "spin_on_each_atom": {"HSE06": 0.038, "DD-PBE0": 0.036, "r²SCAN": 0.04, "PBEsol": 0.046}, "spin_in_its_sphere_in_HSE06": {"s": 0.002, "p": 0.031}, "isotropic_a_MHz": {"HSE06": -8.58, "DD-PBE0": -8.89, "r²SCAN": -9.54, "PBEsol": -7.39}, "core's_part_of_a_in_HSE06_MHz": 2.5, "axial_b_MHz": {"HSE06": -3.31, "DD-PBE0": -3.18, "r²SCAN": -3.59, "PBEsol": -3.82}, "principal_values_in_HSE06_MHz": [-15.2, -5.32, -5.23], "axis_of_b_in_HSE06": "0.71 0.00 0.71", "quadrupole_coupling_eQVzz/h_MHz": {"HSE06": 0.32, "DD-PBE0": 0.3, "r²SCAN": 0.33, "PBEsol": 0.36}, "η_in_HSE06": 0.4}, {"nucleus": "²⁵Mg", "count": 6, "place_Å": "-2.18 -0.03 0.03", "from_the_nearest_atom_with_the_most_spin_Å": 2.18, "neighbours": "5 O at 2.04 to 2.14 Å and 1 C at 2.18 Å", "spin_on_each_atom": {"HSE06": 0.044, "DD-PBE0": 0.044, "r²SCAN": 0.04, "PBEsol": 0.042}, "spin_in_its_sphere_in_HSE06": {"s": 0.004, "p": 0.007, "d": 0.005}, "isotropic_a_MHz": {"HSE06": -4.09, "DD-PBE0": -4.2, "r²SCAN": -3.42, "PBEsol": -3.84}, "axial_b_MHz": {"HSE06": -1.02, "DD-PBE0": -1.02, "r²SCAN": -1.01, "PBEsol": -0.94}, "principal_values_in_HSE06_MHz": [-6.12, -3.13, -3.02], "axis_of_b_in_HSE06": "0.99 0.09 -0.09", "quadrupole_coupling_eQVzz/h_MHz": {"HSE06": -4.71, "DD-PBE0": -4.63, "r²SCAN": -5.13, "PBEsol": -4.88}, "η_in_HSE06": 0.02}, {"nucleus": "¹⁷O", "count": 6, "place_Å": "2.14 0.01 -2.14", "from_the_nearest_atom_with_the_most_spin_Å": 3.03, "neighbours": "6 Mg at 2.08 to 2.11 Å", "spin_on_each_atom": {"HSE06": 0.008, "DD-PBE0": 0.007, "r²SCAN": 0.009, "PBEsol": 0.011}, "spin_in_its_sphere_in_HSE06": {"p": 0.007}, "isotropic_a_MHz": {"HSE06": -0.71, "DD-PBE0": -0.73, "r²SCAN": -0.65, "PBEsol": -0.23}, "core's_part_of_a_in_HSE06_MHz": 0.6, "axial_b_MHz": {"HSE06": -1.0, "DD-PBE0": -0.95, "r²SCAN": -1.1, "PBEsol": -1.17}, "principal_values_in_HSE06_MHz": [-2.71, 0.36, 0.23], "axis_of_b_in_HSE06": "-0.70 -0.15 0.70", "quadrupole_coupling_eQVzz/h_MHz": {"HSE06": 0.49, "DD-PBE0": 0.5, "r²SCAN": 0.5, "PBEsol": 0.47}, "η_in_HSE06": 0.3}, {"nucleus": "¹⁷O", "count": 6, "place_Å": "-4.20 4.21 0.00", "from_the_nearest_atom_with_the_most_spin_Å": 5.95, "neighbours": "6 Mg at 2.10 Å", "spin_on_each_atom": {"HSE06": 0.001, "DD-PBE0": 0.001, "r²SCAN": 0.002, "PBEsol": 0.002}, "spin_in_its_sphere_in_HSE06": {"p": 0.001}, "isotropic_a_MHz": {"HSE06": -0.24, "DD-PBE0": -0.23, "r²SCAN": -0.35, "PBEsol": -0.32}, "core's_part_of_a_in_HSE06_MHz": 0.09, "axial_b_MHz": {"HSE06": -0.16, "DD-PBE0": -0.15, "r²SCAN": -0.19, "PBEsol": -0.23}, "principal_values_in_HSE06_MHz": [-0.56, -0.1, -0.07], "axis_of_b_in_HSE06": "0.71 -0.71 0.00", "quadrupole_coupling_eQVzz/h_MHz": {"HSE06": -0.01, "DD-PBE0": -0.01, "r²SCAN": -0.02, "PBEsol": -0.03}}], "zero_field_splitting": {"about": "It's for H = D(Sz² − S(S+1)/3) + E(Sx² − Sy²), and has only the electrons' magnetic dipole interaction, in one spin-polarised determinant. That leaves out spin–orbit coupling, which matters beside heavier atoms, or where two spins share one atom or a diatomic. It isn't corrected for spin contamination, which can change it by tens of per cent. A D or an E under about 150 MHz can be wholly the supercell's, and where E is near D/3, D's sign means little. Unless symmetry makes it zero, a small E beside a large D is rough, and is given only as a bound. It missed its check against 8 measured centres in diamond, SiC and h-BN: HSE06's median error in D's size was 42%, with 6 too large, and PBEsol's was 23%.", "D_MHz": {"HSE06": 20711, "DD-PBE0": 21166, "r²SCAN": 21530, "PBEsol": 18210}, "size_of_E_MHz": {"HSE06": 0, "DD-PBE0": 0, "r²SCAN": 0, "PBEsol": 0}, "axis_in_HSE06": "0.58 0.58 -0.58"}, "agreement_between_methods": {"about": "Each is against HSE06. The overlap is 1 − Σ|s − s′|/Σ(|s| + |s′|) over all atoms, and is 1 where their spins are the same. The counts and the mean are over the shells above that have a principal value of 5 MHz or more in HSE06, and the mean is of the changes' sizes, in the principal value whose axis lies nearest to that of HSE06's largest.", "DD-PBE0": {"overlap_of_the_atoms'_spins": 0.99, "shells_with_the_same_sign_of_a": "3 of 3", "same_strongest_shell": true, "mean_change_in_the_largest_principal_value_percent": 1}, "r²SCAN": {"overlap_of_the_atoms'_spins": 0.99, "shells_with_the_same_sign_of_a": "3 of 3", "same_strongest_shell": true, "mean_change_in_the_largest_principal_value_percent": 37}, "PBEsol": {"overlap_of_the_atoms'_spins": 0.95, "shells_with_the_same_sign_of_a": "3 of 3", "same_strongest_shell": true, "mean_change_in_the_largest_principal_value_percent": 12}}, "host_crystal": {"space_group": "Fm-3m", "primitive_cell_Å": ["2.1019 -2.1019 0.0000", "-2.1019 0.0000 -2.1019", "2.1019 2.1019 0.0000"], "supercell_matrix": [[1, 4, 5], [-1, -2, 3], [3, -2, -1]], "nearest_image_Å": 12.6}, "run_times": ["a rough start in PBEsol or PBEsol+U, an HSE06 relaxation, and the couplings in HSE06 and then in the three other methods, in VASP (160 atoms): 2,909 s on 16 vCPUs (AMD EPYC)."]}